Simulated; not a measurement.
{"material": "amorphous SiO₂", "defect": "F in place of O", "method": "These results are calculated by density functional theory, in the hybrid HSE06 unless a key names another functional. The film is modelled by 6 periodic cells, with no surface, which were chosen from 12 for a low energy, a wide gap and few dangling bonds. First the learned potential PET-MAD-S 1.6 quenched them from the melt at about 80 K/ps, with springs to keep hot anions from pairing. r²SCAN then aged each by keeping whichever of over 100 local disturbances lowered it, and r²SCAN+rVV10 relaxed it to zero stress. Plain r²SCAN then relaxed its atoms once more. Each site is a random O atom of a cell. The film only relaxes about the defect, and isn't melted or annealed with it, so an impurity that was there during growth may be bonded otherwise. Our plane-wave PAW DFT code relaxed each charge at fixed volume and spin, first in r²SCAN (500 eV) from distorted starts and from the neighbouring charges' structures, and then in HSE06 (450 eV) from the best of those, at the k-point (¼, ¼, ¼), with Γ too for the band edges. Spin–orbit coupling and zero-point motion are left out. Charged cells have Kumagai and Oba's correction, and vertical levels that of Gake et al., both in our own code, with the film's dielectric constants from perturbation theory in r²SCAN, at Γ in one to three of its cells.", "known_error": "In our tests, mostly on vacancies, H and main-group guests in oxides and nitrides, a site's thermodynamic level in HSE06 moved by 0.05 eV in VASP at the same structures (root mean square), by 0.2 in a cell four times as large, and by 0.2 with 60% more starts, which moved a mean of six sites by 0.1. Most hardly moved, and a few by 1 eV or more. Those starts moved HSE06's vertical levels by 0.4 eV, and formation energies in both HSE06 and r²SCAN by 0.2, apart from two sites in Si₃N₄. Where we compared them, HSE06's gaps of such cells lay from about 1.5 eV under measured ones (SiO₂ and AlN) to about 1 over (Nb₂O₅), so whether a level near an edge is in a real film's gap isn't settled.", "check_against_measurements": "In HSE06, eleven vertical levels in amorphous oxides were 0.9 eV from measured absorption, photoemission and detrapping energies (root mean square), which misses our bar of 0.6, though an absorption also has the attraction that these leave out. The error in a change was 1.2 eV, against 2.1 for predicting none. HSE06's thermodynamic levels in two silicate glasses failed against redox potentials in melts: under 80% of pairs were in order, and changes were worse than predicting none. A melt compensates each charge and these cells don't, and the errors follow the defect's charge, by about 1 eV for each unit.", "warnings": ["Some of these results are doubtful; see the notes after them."], "definitions": "A level is the Fermi level at which two relaxed charges are equal in energy, whatever barrier lies between them. A vertical level keeps the atoms of its first charge, and has no attraction between electron and hole. Each method's edges are its own highest filled and lowest empty levels of the same cell with nothing added. They can be tail states, and they and the film's own traps can lie on the miscoordinated atoms that a fast quench leaves. U is the level at which a charge gains an electron less that at which it loses one. It is given only at sites where every carrier is on or beside the defect, so its mean needn't be the difference of the mean levels. A carrier counts as spread if under about half of it lies in a sphere of 15 atoms' volume. So small a cell can't hold a shallow, hydrogen-like state. A state with no unpaired electron is spin-restricted. Each method has its own state of each charge, which is the lowest that it found, except that one with a spread carrier has to be 0.7 eV lower to count, and one with a carrier trapped elsewhere 0.5 eV. Charges that weren't tried can be lower, as the film itself can trap further carriers. A bond is any contact within 0.45 Å of the covalent radii's sum that no third atom bridges at over 80°. Formation energies have the Fermi level at the method's own valence edge, and exchange atoms with F₂ molecules and O₂ molecules. They leave out what the glass itself gained, where undoing the defect shows a gain. An atom's spin or share is that in its Voronoi cell.", "charges_tried": ["+1", "0", "−1"], "site": "3 of 6", "place_angstrom": [5.64, 11.17, 9.85], "bonds_of_the_O_that_was_there_in_r2scan": "Si at 1.61, Si at 1.62 Å", "the_host_cells_atoms_by_number_of_bonds_in_r2scan": {"O": {"2": 72}, "Si": {"4": 36}}, "structure_before_relaxing_made_from_the_r2scan_host": {"lattice_angstrom": [[11.573, 0.278, -0.173], [0.278, 11.647, -0.398], [-0.173, -0.398, 12.012]], "positions_angstrom": {"O1": [11.55, 1.8, 0.83], "O2": [6.22, 11.76, 7.34], "O3": [9.06, 4.94, 7.55], "O4": [9.46, 1.67, 4.5], "O5": [2.82, 9.29, 10.07], "O6": [7.83, 0.16, 9.58], "O7": [5.97, 9.45, 3.18], "O8": [5.04, 8.09, 9.3], "O9": [9.36, 8.62, 0.98], "O10": [10.92, 0.62, 6.37], "O11": [7.13, 5.08, 9.16], "O12": [0.29, 8.32, 0.13], "O13": [6.18, 2.17, 6.28], "O14": [11.46, 4.52, 8.47], "O15": [6.84, 6.25, 6.73], "O16": [9.42, 6.23, 2.07], "O17": [9.95, 2.42, 8.13], "O18": [7.97, 3.73, 5.26], "O19": [4.25, 6.67, 6.3], "O20": [4.4, 7.66, 2.12], "O21": [3.64, 11.32, 11.55], "O22": [7.16, 9.54, 8.37], "O23": [1.06, 10.72, 11.32], "O24": [9.03, 8.34, 3.58], "O25": [0.81, 1.28, 8.5], "O26": [10.84, 4.31, 1.14], "O27": [2.21, 3.88, 9.85], "O28": [11.27, 8.5, 5.04], "O29": [9.69, 3.98, 3.41], "O30": [7.28, 8.12, 10.61], "O31": [9.84, 0.25, 11.17], "O32": [7.1, 7.46, 2.0], "O33": [9.38, 9.54, 9.69], "O34": [6.67, 11.41, 4.75], "O35": [1.03, 6.26, 1.43], "O36": [5.77, 2.05, 1.22], "O37": [2.91, 9.65, 0.79], "O38": [0.55, 5.64, 10.83], "O39": [10.62, 11.47, 8.32], "O40": [3.7, 2.53, 2.79], "O41": [3.81, 9.52, 7.5], "O42": [4.88, 0.26, 3.14], "O43": [10.87, 10.9, 0.81], "O44": [11.3, 9.16, 2.58], "O45": [2.97, 0.24, 9.46], "O46": [2.83, 4.79, 7.46], "O47": [3.2, 2.32, 7.94], "O48": [2.83, 7.27, -0.07], "O49": [8.33, 0.5, 6.56], "O50": [5.54, 6.06, 10.92], "O51": [5.14, 8.74, -0.09], "O52": [2.07, 9.24, 5.57], "O53": [10.55, 3.68, 5.95], "O54": [6.18, 2.53, 3.71], "O55": [4.28, 10.4, 4.9], "O56": [2.76, 7.27, 8.41], "O57": [4.34, 1.89, 10.96], "O58": [8.51, 7.28, 8.47], "O59": [1.81, 7.33, 3.75], "O60": [1.57, 6.69, 6.22], "O61": [9.91, 10.68, 4.3], "O62": [0.06, 3.0, 11.02], "O63": [4.72, 4.18, 9.17], "O64": [2.75, 4.99, 2.92], "O65": [5.87, 7.0, 4.3], "O66": [11.7, 5.56, 3.37], "O67": [1.82, 3.33, 1.11], "O68": [5.49, 4.56, 5.28], "O69": [2.43, 0.01, 6.89], "O70": [6.23, 3.59, 11.29], "O71": [4.28, 4.17, 0.85], "Si72": [10.28, 3.91, 7.55], "Si73": [9.55, 11.15, 9.48], "Si74": [2.54, 10.13, 11.44], "Si75": [1.23, 6.99, 0.02], "Si76": [10.85, 9.31, 1.02], "Si77": [2.36, 0.97, 8.18], "Si78": [3.82, 8.29, 0.74], "Si79": [5.73, 7.65, 10.69], "Si80": [1.28, 7.89, 5.18], "Si81": [9.57, 0.42, 5.51], "Si82": [10.37, 9.19, 3.91], "Si83": [8.11, 8.6, 9.3], "Si84": [7.85, 5.89, 7.96], "Si85": [3.59, 8.6, 8.82], "Si86": [5.63, 6.13, 5.65], "Si87": [6.75, 11.07, 8.69], "Si88": [8.7, 7.67, 2.13], "Si89": [5.91, 4.7, 10.13], "Si90": [0.65, 4.19, 10.08], "Si91": [2.87, 6.34, 7.09], "Si92": [5.47, 10.8, 3.89], "Si93": [10.89, 1.11, 7.92], "Si94": [5.82, 7.87, 2.92], "Si95": [3.24, 10.19, 6.12], "Si96": [6.72, 0.65, 6.44], "Si97": [4.03, 0.35, 10.66], "Si98": [0.32, 3.05, 0.6], "Si99": [9.45, 3.27, 4.8], "Si100": [10.43, 5.05, 2.49], "Si101": [5.29, 3.13, 0.09], "Si102": [1.47, 5.98, 2.95], "Si103": [3.26, 3.78, 8.63], "Si104": [3.12, 3.77, 1.92], "Si105": [5.14, 1.8, 2.71], "Si106": [6.44, 3.27, 5.12], "Si107": [11.2, 0.36, 0.21], "F108": [5.64, 11.17, 9.85]}}, "gap_in_hse06_ev": 7.48, "gap_in_r2scan_ev": 6.37, "levels": [{"charges": "+1/0", "above_valence_edge_in_hse06_ev": 5.01, "below_conduction_edge_in_hse06_ev": 2.46, "above_valence_edge_in_r2scan_ev": 4.08, "notes_on_hse06": ["Here the spin changes on the atoms beside the F, and hardly on the F itself."]}, {"charges": "0/−1", "above_valence_edge_in_hse06_ev": 4.64, "below_conduction_edge_in_hse06_ev": 2.84, "above_valence_edge_in_r2scan_ev": 3.83, "notes_on_hse06": ["Here the spin changes on the atoms beside the F, and hardly on the F itself."]}, {"charges": "+1/−1", "above_valence_edge_in_hse06_ev": 4.83, "below_conduction_edge_in_hse06_ev": 2.65, "above_valence_edge_in_r2scan_ev": 3.95}], "vertical_levels": [{"from_charge": "0", "to_charge": "+1", "above_valence_edge_in_hse06_ev": 2.01, "below_conduction_edge_in_hse06_ev": 5.47}, {"from_charge": "0", "to_charge": "−1", "above_valence_edge_in_hse06_ev": 7.59, "below_conduction_edge_in_hse06_ev": -0.12, "notes_on_hse06": ["Here it lies within the conduction band."]}, {"from_charge": "−1", "to_charge": "0", "above_valence_edge_in_hse06_ev": 1.69, "below_conduction_edge_in_hse06_ev": 5.79}], "u_by_charge_in_hse06_ev": {"0": -0.38}, "states_in_hse06": [{"charge": "+1", "unpaired_electrons": 0, "lowest_of_the_charges_tried_at_fermi_levels": "below 4.83 eV", "formation_energy_in_hse06_ev": -2.26, "formation_energy_in_r2scan_ev": -1.35, "correction_included_in_hse06_ev": 0.43, "bonds_of_the_added_F": "Si at 1.73, Si at 1.76 Å", "unpaired_electrons_tried_in_either_method": [0], "starts": {"HSE06": 1, "r²SCAN": 10}, "largest_force_ev_per_angstrom": 0.011, "relaxed_positions_of_atoms_that_moved_over_0.15_angstrom": {"O8": [5.02, 8.29, 9.32], "O29": [9.78, 3.86, 3.37], "O45": [3.07, 0.25, 9.35], "O50": [5.46, 6.11, 10.77], "Si87": [6.88, 11.07, 8.58]}}, {"charge": "0", "unpaired_electrons": 1, "carriers": "on or beside the defect", "formation_energy_in_hse06_ev": 2.76, "formation_energy_in_r2scan_ev": 2.73, "bonds_of_the_added_F": "Si at 1.58 Å", "atoms_with_most_spin": [{"atom": "Si87", "spin": 0.63, "from_the_added_atom_angstrom": 2.7, "bonds": "O at 1.61, O at 1.64, O at 1.64 Å"}], "other_minima": [{"uncorrected_energy_over_this_in_hse06_ev": -0.13, "unpaired_electrons": 1, "carriers": "some trapped elsewhere in the film"}], "unpaired_electrons_tried_in_either_method": [1], "starts": {"HSE06": 2, "r²SCAN": 16}, "largest_force_ev_per_angstrom": 0.026, "relaxed_positions_of_atoms_that_moved_over_0.15_angstrom": {"O2": [6.27, 11.52, 7.09], "O3": [9.04, 4.69, 7.61], "O4": [9.68, 1.62, 4.52], "O5": [2.7, 9.47, 9.95], "O6": [7.75, -0.05, 9.43], "O8": [5.03, 8.48, 9.27], "O10": [11.01, 0.48, 6.45], "O15": [7.0, 6.24, 6.69], "O17": [10.17, 2.31, 8.19], "O18": [8.07, 3.6, 5.28], "O19": [4.41, 6.65, 6.41], "O21": [3.1, 11.63, 11.44], "O22": [7.41, 9.28, 8.05], "O23": [0.77, 10.56, 11.27], "O25": [0.96, 0.93, 8.68], "O30": [7.26, 8.08, 10.45], "O31": [9.61, 0.19, 11.2], "O34": [6.82, 11.48, 4.56], "O36": [5.73, 2.23, 1.21], "O37": [2.94, 9.78, 0.67], "O41": [3.67, 9.52, 7.35], "O43": [10.7, 10.9, 0.86], "O45": [3.45, 0.3, 9.31], "O47": [3.03, 2.42, 7.89], "O50": [5.33, 6.2, 10.61], "O52": [2.07, 9.44, 5.3], "O55": [4.39, 10.48, 4.83], "O57": [4.12, 2.12, 11.06], "O58": [8.72, 7.08, 8.52], "O60": [1.75, 6.94, 6.22], "O64": [2.64, 4.94, 3.1], "O66": [11.61, 5.69, 3.34], "O67": [1.77, 3.22, 1.27], "O69": [2.55, 0.11, 6.8], "O70": [6.05, 3.8, 11.31], "O71": [4.16, 4.3, 0.99], "Si74": [2.33, 10.21, 11.35], "Si79": [5.69, 7.77, 10.57], "Si80": [1.34, 8.01, 5.11], "Si83": [8.22, 8.45, 9.19], "Si85": [3.53, 8.75, 8.76], "Si87": [6.77, 10.74, 8.42], "Si89": [5.8, 4.78, 10.03], "Si92": [5.56, 10.85, 3.78], "Si93": [11.02, 0.94, 8.0], "Si95": [3.27, 10.28, 5.96], "Si97": [3.91, 0.56, 10.82], "Si101": [5.16, 3.33, 0.16], "Si104": [3.05, 3.77, 2.07], "Si107": [10.99, 0.33, 0.2], "F108": [5.54, 11.46, 10.74]}}, {"charge": "−1", "unpaired_electrons": 0, "carriers": "on or beside the defect", "lowest_of_the_charges_tried_at_fermi_levels": "above 4.83 eV", "formation_energy_in_hse06_ev": 7.4, "formation_energy_in_r2scan_ev": 6.55, "correction_included_in_hse06_ev": 0.41, "bonds_of_the_added_F": "Si at 1.73 Å", "shortest_new_or_shortened_unbridged_contacts_between_the_films_cations": ["Si87–Si97 at 2.38 Å"], "unpaired_electrons_tried_in_either_method": [0, 2], "starts": {"HSE06": 1, "r²SCAN": 23}, "largest_force_ev_per_angstrom": 0.017, "relaxed_positions_of_atoms_that_moved_over_0.15_angstrom": {"O2": [6.24, 11.84, 7.58], "O21": [3.94, 11.14, 11.33], "O22": [7.0, 9.65, 8.49], "O23": [1.24, 10.86, 11.34], "O30": [7.28, 7.94, 10.56], "O34": [6.57, 11.39, 4.96], "O58": [8.42, 7.39, 8.37], "Si74": [2.68, 10.15, 11.35], "Si87": [6.64, 11.17, 9.12], "Si96": [6.67, 0.65, 6.64], "Si97": [4.3, 0.28, 10.44], "F108": [6.86, 10.63, 10.74]}}], "notes_on_the_results": {"warnings": ["HSE06 often shares a hole between two O in silica, as at five of our six sites of Al there, where spin resonance finds it on one."]}}